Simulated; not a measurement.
{"formula": "MoCo2Ge3", "space_group": "Pmc2_1", "property": "altermagnetism and spin splitting", "method": {"name": "r²SCAN", "program": "dft", "known_error": "Its classing of a given order agreed with a second analysis for all 137 antiferromagnets in our tests, so it is as sure as the calculated order and structure."}, "notes": ["The remaining notes are on the crystal's structure and ground state.", "r²SCAN puts the magnetic metals Cr, Fe and Co too low in energy beside many of their compounds, so one that has been made can seem unstable, most of all where that element is among its competing phases.", "r²SCAN can give a metal moments that are too large, or that the real one lacks, and can choose the wrong order."], "caution": "The crystal's structure or ground state is in some doubt; see the notes after the results.", "structure": {"cell": {"a": 3.374, "b": 9.186, "c": 5.494}, "sites": [["Mo", "2a", 0, 0.1043, 0], ["Co", "2a", 0, 0.2226, 0.4877], ["Co", "2b", 0.5, 0.4656, 0.5052], ["Ge", "2a", 0, 0.387, 0.8112], ["Ge", "2b", 0.5, 0.0772, 0.6595], ["Ge", "2b", 0.5, 0.2905, 0.189]], "relaxed_in": "r²SCAN", "starting_structure": "a calculated one from the Alexandria database"}, "values": {"is_altermagnet": false, "largest_spin_moment_within_a_sphere_μB": 1.12, "best_other_order_less_best_altermagnet_meV_per_magnetic_atom": -19}, "ground_state": {"method": "r²SCAN", "program": "dft", "energy_above_hull_meV_per_atom": 89, "magnetic_order": "antiferromagnetic", "kind_of_order_is_decided_in_this_method": false}, "notes_on_the_results": {"notes": ["In the calculated order, spins are opposed in all of the Co1–Co2 pairs at 2.80 Å and in all of the Co2–Co2 pairs at 2.82 Å. An element's sites are numbered as they come in the structure. The real crystal's pattern can be another.", "It isn't an altermagnet, since a translation takes one spin's atoms to the other's, which makes the two spins' bands the same at every k-point. Of the orders that were searched, the best altermagnet lies 19 meV per Co higher. That compares the best order of each sort on the structure and k-points of the search's rougher runs, and so leaves out what each gains by relaxing. The two oppose about the same shares of the near pairs of spins, so a list of orders by those shares may show them as one.", "The remaining notes are on the crystal's structure and ground state.", "The magnetic order is undecided, since the lowest states are too close to rank with confidence.", "Against the structure on which the magnetic orders were first compared, the lowest one's relaxation strains the crystal by up to 2.6% and shifts atoms by up to 0.07 Å."]}}